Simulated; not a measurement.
{"formula": "Fe5(TeO3)6Cl2", "space_group": "P1", "property": "band gap", "method": {"name": "HSE06, without phonons or spin–orbit coupling, but for the values that name the coupling", "program": "dft", "known_error": "In our tests on 44 magnetic insulators of 3d metals, HSE06 missed the measured gap, mostly an edge of absorption, by 0.7 eV on average, and was usually too wide."}, "notes": ["The least direct gap is taken within one spin.", "HSE06's band edges were sought on its k-mesh, at points where the ground state's bands lie at or near their edges, and where its own levels pointed to a narrower gap. So a place that symmetry doesn't fix is usually taken from those bands, and is only rough.", "That is with the moments along c, and is only an estimate, since a magnet's band edges may be other states in the two methods.", "Coordinates of k are in the reciprocal axes of the conventional cell.", "The remaining notes are on the crystal's structure and ground state.", "r²SCAN+U+rVV10 can choose the wrong magnetic order, or give one to a crystal that really has none.", "With a U, an order of the d orbitals can distort a crystal far more than it really does."], "values": {"band_gap_eV": 1.17, "gap_type": "indirect", "valence_top_at": "zone-boundary point k = (0.5, 0.5, 0)", "conduction_bottom_at": "near k = (0.02, 0.36, −0.22)", "least_direct_gap_eV": 1.25, "least_direct_gap_at": "zone-boundary point k = (0, 0.5, 0.5)", "band_gap_with_spin_orbit_eV": 1.16, "sizes_of_the_largest_moments_within_atomic_spheres_μB": {"Fe": 4.03, "O": 0.19}}, "structure": {"cell": {"a": 4.889, "b": 9.255, "c": 10.249, "alpha": 75.31, "beta": 89.42, "gamma": 75.11}, "sites": [["Fe", "1a", 0, 0, 0], ["Fe", "1a", 0.0467, 0.8217, 0.5942], ["Fe", "1a", 0.232, 0.4943, 0.7542], ["Fe", "1a", 0.5211, 0.907, 0.292], ["Fe", "1a", 0.8241, 0.3197, 0.8476], ["Te", "1a", 0.1259, 0.6714, 0.1814], ["Te", "1a", 0.3488, 0.2607, 0.1015], ["Te", "1a", 0.4468, 0.1081, 0.7219], ["Te", "1a", 0.6036, 0.7175, 0.8702], ["Te", "1a", 0.6976, 0.563, 0.4963], ["Te", "1a", 0.918, 0.1413, 0.4082], ["Cl", "1a", 0.2627, 0.3536, 0.4282], ["Cl", "1a", 0.7704, 0.4596, 0.1692], ["O", "1a", 0.0694, 0.2067, 0.0128], ["O", "1a", 0.1067, 0.0288, 0.5782], ["O", "1a", 0.162, 0.2936, 0.7399], ["O", "1a", 0.2141, 0.0889, 0.2966], ["O", "1a", 0.266, 0.8493, 0.1711], ["O", "1a", 0.3151, 0.9698, 0.8602], ["O", "1a", 0.3181, 0.6957, 0.7477], ["O", "1a", 0.4159, 0.7573, 0.4664], ["O", "1a", 0.4578, 0.38, 0.9321], ["O", "1a", 0.5909, 0.4442, 0.6639], ["O", "1a", 0.628, 0.0656, 0.1301], ["O", "1a", 0.7255, 0.1318, 0.8373], ["O", "1a", 0.7439, 0.8494, 0.7279], ["O", "1a", 0.7914, 0.9563, 0.4249], ["O", "1a", 0.8332, 0.7274, 0.2957], ["O", "1a", 0.8854, 0.5308, 0.8523], ["O", "1a", 0.9415, 0.7799, 0.0112], ["O", "1a", 0.9816, 0.621, 0.5826]], "relaxed_in": "r²SCAN+U+rVV10 (U = 2.5 eV on Fe)", "starting_structure": "a calculated one from the Materials Project"}, "ground_state": {"method": "r²SCAN+U+rVV10", "program": "dft", "energy_above_hull_meV_per_atom": 6, "band_gap_eV": 0.79, "band_gap_with_spin_orbit_eV": 0.78, "magnetic_order": "ferrimagnetic"}, "notes_on_the_results": {"notes": ["Both edges belong to the minority spin.", "The gap with spin–orbit coupling is HSE06's, less the 0.01 eV that the coupling takes from the gap in r²SCAN+U+rVV10 on this structure.", "The remaining notes are on the crystal's structure and ground state.", "The crystal's relaxation began in space group P-1 with 31 atoms in the primitive cell, and didn't keep that symmetry."]}, "run_times": {"this_property": ["HSE06 single point with band energies, 2 runs (31 atoms, 20 k-points, bands at 8 k-points, spin-polarised): 3.6 to 4.1 min each on 16 vCPUs (AMD EPYC).", "PBEsol+U single point, 2 runs (31 atoms, 8 k-points, spin-polarised): 34 to 35 s each on 4 vCPUs (AMD EPYC).", "PBEsol+U search for the lowest filling of the orbitals (31 atoms, 8 k-points, spin-polarised, light settings): 2.6 min on 4 vCPUs (AMD EPYC).", "Together these used 2.3 vCPU-hours."]}}